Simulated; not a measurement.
{"formula": "Sr2Pd2Ag", "space_group": "Immm", "property": "orbital make-up of the electronic states", "method": {"name": "r²SCAN, with Löwdin's projections of the states", "program": "our DFT code", "known_error": "In our tests on 61 crystals, our DFT code and VASP agreed within 0.05 eV on a centre and 1 point on a share nine times in ten, but another choice of orbitals often changes a share by 10 to 60% of itself, and typically moves a centre by 0.1 eV, or by 0.3 for an early metal's d and 0.7 for a metal's p."}, "notes": ["Our DFT code projects the states on free atoms' orbitals, made orthogonal by Löwdin's method, and our own script averages over energy, so counts and shares are approximate.", "A shell's centre is the mean energy of the middle 80% of its filled states, over all its element's atoms, and its marks are the means around their 10% and 90% points. Its count includes its share of the bonds, so a formally empty shell has one too.", "Energies are from the Fermi level, and states are counted down to −12 eV. A shell may have gaps between its marks, so its centre is a mean and needn't be a level. Weight in a distant band can pull a mark far out, and the centre too.", "Densities of states are of both spins, and are converged to about 5%, except beside narrow peaks and in dips. Those at the Fermi level are averaged over about 0.1 eV, so beside a steep edge they take in its tail.", "The empty d shell of Sr is projected on for the shares, and not for the counts.", "The d shell of Sr is wide enough to take in part of the neighbours' states, so its weight at the Fermi level can be too high."], "caution": "Some of these results are doubtful; see the notes after them.", "structure": {"cell": {"a": 4.642, "b": 5.855, "c": 8.981}, "sites": [["Sr", "4i", 0, 0, 0.2999], ["Pd", "4g", 0, 0.263, 0], ["Ag", "2b", 0, 0.5, 0.5]], "relaxed_in": "r²SCAN", "starting_structure": "a calculated one from the Alexandria database"}, "values": {"filled_shells": {"Pd 4d": {"electrons_per_atom": 9.6, "centre_eV": -2.66, "lower_mark_eV": -3.7, "upper_mark_eV": -1.8}, "Ag 4d": {"electrons_per_atom": 9.9, "centre_eV": -4.91, "lower_mark_eV": -5.2, "upper_mark_eV": -3.6}}, "states_at_the_fermi_level_per_eV_per_atom": 0.3, "mean_states_per_eV_per_atom_in_ranges_from_the_fermi_level": {"−1.5 to 0 eV": 0.36, "−0.3 to 0 eV": 0.28, "0 to 0.3 eV": 0.34, "0 to 1.5 eV": 0.52}, "shares_at_the_fermi_level_percent": {"Sr 4d": 39, "Pd 4d": 14, "Ag 4d": 2, "the rest": 44}, "states_at_the_fermi_level_per_eV_per_atom_of_its_element": {"Sr 4d": 0.3, "Pd 4d": 0.11, "Ag 4d": 0.037}}, "ground_state": {"method": "r²SCAN", "program": "our DFT code", "energy_above_hull_meV_per_atom": 0, "magnetic_order": "none"}, "notes_on_the_results": {"notes": ["Within 1.5 eV of the Fermi level the density of states, per eV and atom and averaged over about 0.1 eV, is highest (0.72) at +1.30 eV. Within 1.5 eV of the Fermi level it is lowest (0.28) at −0.25 eV.", "The rest of the states lies in shells that aren't named, such as most elements' outer s, or in no orbital, as between the atoms. At the Fermi level it is so large that the named shells are a poor description. Most metals' empty p shells aren't projected on, so their neighbours' counts and shares take in part of that weight."]}, "run_times": {"this_property": ["Our DFT code, r²SCAN single point with density of states, 2 runs (5 atoms, 10×10×10 k-mesh, 18×18×18 k-mesh for the density of states): 30 to 32 s each on 16 vCPUs (AMD EPYC).", "Of these, the runs added for the analysis of the shells (methods run: r²SCAN) used 8.0 vCPU-minutes.", "Of these, the runs added for the analysis of the Fermi level (methods run: r²SCAN) used 8.5 vCPU-minutes.", "A calculation may also rest on runs that weren't added for it."]}}